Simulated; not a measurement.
{"formula": "BiCrSe2", "space_group": "R-3m", "property": "altermagnetism and spin splitting", "method": {"name": "r²SCAN+rVV10", "program": "dft", "known_error": "Its classing of a given order agreed with a second analysis for all 137 antiferromagnets in our tests, so it is as sure as the calculated order and structure."}, "notes": ["These values belong to the calculated collinear order, which may well not be the real one, and another order would have others.", "The values leave out spin–orbit coupling.", "The remaining notes are on the crystal's structure and ground state.", "Without a U, r²SCAN+rVV10 can turn an insulating sulfide or selenide with moments into a metal, as r²SCAN did GaV₄S₈ in our tests, though most such metals had no gap in HSE06 either.", "r²SCAN+rVV10 can give a metal moments that are too large, or that the real one lacks, and can choose the wrong order."], "caution": "The crystal's structure or ground state is in some doubt; see the notes after the results.", "values": {"is_altermagnet": false, "largest_spin_moment_within_a_sphere_μB": 2.85}, "structure": {"cell": {"a": 3.628, "c": 25.661}, "sites": [["Bi", "3a", 0, 0, 0], ["Cr", "3b", 0, 0, 0.5], ["Se", "6c", 0, 0, 0.113]], "relaxed_in": "r²SCAN+rVV10", "starting_structure": "a calculated one from the Alexandria database"}, "ground_state": {"method": "r²SCAN+rVV10", "program": "dft", "energy_above_hull_meV_per_atom": 16, "magnetic_order": "antiferromagnetic", "kind_of_order_is_decided_in_this_method": false}, "notes_on_the_results": {"notes": ["In the calculated order, spins are parallel out to 7.26 Å, and opposed in all of the Cr–Cr pairs at 8.81 Å and in all at 9.52 Å. The real crystal's pattern can be another.", "It isn't an altermagnet, since a translation takes one spin's atoms to the other's, which makes the two spins' bands the same at every k-point. None of the orders that were searched is one.", "The remaining notes are on the crystal's structure and ground state.", "The magnetic order is undecided, since the lowest states are too close to rank with confidence.", "Spin–orbit coupling takes the ground state's density of states at the Fermi level from 0.14 to 0.19 per eV per atom."]}}